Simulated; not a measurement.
{"material": "amorphous Al₀.₉Sn₀.₁O₁.₅₅ on GaN", "family": "amorphous insulators on GaN and silicon carbide", "design": {"channel": "GaN", "host": "Al", "guest": "Sn", "share": 0.1, "nitrogen": 0}, "what": "one periodic stack of amorphous Al₀.₉Sn₀.₁O₁.₅₅ and GaN(0001), with two interfaces", "formula": "Al46Ga120Sn5H18N120O88", "method": "Quenched from the melt with the learned potential PET-MAD, and partly relaxed in r²SCAN with the channel's inner planes held. The barriers use this stack's line-up, HSE06 edges for the channel, and dielectric-dependent PBE0 edges for the vibrating glass. The channel is two mirrored halves, whose backs are capped with hydrogen and face each other across a gap.", "check_against_measurements": {"summary": "Barriers for holes were compared with 18 photoemission values from three groups, mostly of simple oxides on GaN. A change of insulator within one group's values was 0.63 eV off, against 1.03 eV for predicting no change, but among the metal oxides alone it was hardly better than predicting no change. Barriers for electrons failed the same check (1.6 eV off, no better than no change), and oxynitrides, the interface's own dipole and the other properties are unchecked.", "properties": {"barrier for holes": {"bar": "missed, with an error in a change of 0.63 eV, where 0.5 was allowed and predicting no change gives 1.03", "least_change_taken_as_resolved": "0.65 eV"}}, "failed": {"barrier for electrons": "an error in a change of 1.63 eV, against a bar of 0.50 and 1.60 for predicting no change"}}, "known_limit": "Against 12 measured cases on GaN and SiC, ten of this method's conduction edges were within about 0.8 eV, as often high as low. MgO's was about 3 eV too low, and that of an oxide of Al and Ti 1.5 eV too high. So a change in the barrier for electrons between insulators was no better than predicting none.", "caveats": ["By our own rule, a cell is partly crystallised if its cations' strongest Bragg peak is over half a perfect crystal's. Glassy ones have 0.15 to 0.4 of it, and some lie between.", "The hybrid's gaps of these glasses can miss those of real films by about 2 eV either way. Silica's is 9.9 eV against a measured 8.9 (Afanas'ev and Stesmans, 2000), and MgO's barriers on GaN are 2.3 eV for holes and 0.1 for electrons, against a measured 1.2 and 2.8 (Supardan and colleagues, 2019)."], "against_photoemission": "This very pair wasn't compared. In the check's Al₂O₃ on GaN, the insulator's conduction edge over the channel's valence edge is 0.13 eV above the median of 3 series of measurements (whose values span 0.8 eV), and the barrier for holes is within 0.1 eV of the median of 2 series of measurements (whose values span 0.8 eV). This design may miss by another amount.", "quench_ps": 13.8, "partly_crystallised": false, "strongest_bragg_peak_of_the_cations": 0.213, "barriers_ev": {"electrons": 1.247, "holes": 1.629}, "r2scan_gap_at_one_k_point_ev": 1.893, "largest_force_left_ev_angstrom": 0.412, "structure_from_learned_potential": {"lattice_angstrom": [[9.567, 5.524, 0.0], [-9.567, 5.524, 0.0], [0.0, 0.0, 45.747]], "sites_fractional": [["Ga", 0.9971, 0.4956, 0.6137], ["Ga", 0.1616, 0.8292, 0.6161], ["Ga", 0.9979, 0.0078, 0.6131], ["Ga", 0.1692, 0.3331, 0.6114], ["Ga", 0.3364, 0.6709, 0.613], ["Ga", 0.3244, 0.1589, 0.613], ["Ga", 0.5002, 0.5005, 0.6108], ["Ga", 0.6688, 0.838, 0.6129], ["Ga", 0.5053, 0.0077, 0.6112], ["Ga", 0.6664, 0.3362, 0.6118], ["Ga", 0.8338, 0.6654, 0.6133], ["Ga", 0.8346, 0.1701, 0.6146], ["N", 0.1656, 0.6657, 0.6003], ["N", 0.3301, 0.9945, 0.5996], ["N", 0.1662, 0.167, 0.5974], ["N", 0.3349, 0.504, 0.5984], ["N", 0.5007, 0.8373, 0.5989], ["N", 0.4937, 0.3285, 0.5991], ["N", 0.6688, 0.6693, 0.5992], ["N", 0.8318, 0.0038, 0.5981], ["N", 0.6705, 0.173, 0.5982], ["N", 0.8334, 0.5003, 0.598], ["N", 0.9989, 0.837, 0.601], ["N", 0.0027, 0.3336, 0.5992], ["Ga", 0.1665, 0.6667, 0.5573], ["Ga", 0.3322, 0.9986, 0.5569], ["Ga", 0.1665, 0.1665, 0.5558], ["Ga", 0.3332, 0.5006, 0.5561], ["Ga", 0.5002, 0.8336, 0.5565], ["Ga", 0.4988, 0.3319, 0.5564], ["Ga", 0.6678, 0.6678, 0.5565], ["Ga", 0.8334, 0.001, 0.5564], ["Ga", 0.668, 0.1677, 0.5562], ["Ga", 0.8336, 0.5, 0.5562], ["Ga", 0.0003, 0.8343, 0.5575], ["Ga", 0.9999, 0.3331, 0.5568], ["N", 0.0, 0.5, 0.5426], ["N", 0.1667, 0.8333, 0.5426], ["N", 0.0, 0.0, 0.5426], ["N", 0.1667, 0.3333, 0.5426], ["N", 0.3333, 0.6667, 0.5426], ["N", 0.3333, 0.1667, 0.5426], ["N", 0.5, 0.5, 0.5426], ["N", 0.6667, 0.8333, 0.5426], ["N", 0.5, 0.0, 0.5426], ["N", 0.6667, 0.3333, 0.5426], ["N", 0.8333, 0.6667, 0.5426], ["N", 0.8333, 0.1667, 0.5426], ["Ga", 0.0, 0.5, 0.4998], ["Ga", 0.1667, 0.8333, 0.4998], ["Ga", 0.0, 0.0, 0.4998], ["Ga", 0.1667, 0.3333, 0.4998], ["Ga", 0.3333, 0.6667, 0.4998], ["Ga", 0.3333, 0.1667, 0.4998], ["Ga", 0.5, 0.5, 0.4998], ["Ga", 0.6667, 0.8333, 0.4998], ["Ga", 0.5, 0.0, 0.4998], ["Ga", 0.6667, 0.3333, 0.4998], ["Ga", 0.8333, 0.6667, 0.4998], ["Ga", 0.8333, 0.1667, 0.4998], ["N", 0.1667, 0.6667, 0.4858], ["N", 0.3333, 1.0, 0.4858], ["N", 0.1667, 0.1667, 0.4858], ["N", 0.3333, 0.5, 0.4858], ["N", 0.5, 0.8333, 0.4858], ["N", 0.5, 0.3333, 0.4858], ["N", 0.6667, 0.6667, 0.4858], ["N", 0.8333, 1.0, 0.4858], ["N", 0.6667, 0.1667, 0.4858], ["N", 0.8333, 0.5, 0.4858], ["N", 0.0, 0.8333, 0.4858], ["N", 1.0, 0.3333, 0.4858], ["Ga", 0.1667, 0.6667, 0.443], ["Ga", 0.3333, 1.0, 0.443], ["Ga", 0.1667, 0.1667, 0.443], ["Ga", 0.3333, 0.5, 0.443], ["Ga", 0.5, 0.8333, 0.443], ["Ga", 0.5, 0.3333, 0.443], ["Ga", 0.6667, 0.6667, 0.443], ["Ga", 0.8333, 1.0, 0.443], ["Ga", 0.6667, 0.1667, 0.443], ["Ga", 0.8333, 0.5, 0.443], ["Ga", 0.0, 0.8333, 0.443], ["Ga", 1.0, 0.3333, 0.443], ["N", 0.0, 0.5, 0.429], ["N", 0.1667, 0.8333, 0.429], ["N", 0.0, 0.0, 0.429], ["N", 0.1667, 0.3333, 0.429], ["N", 0.3333, 0.6667, 0.429], ["N", 0.3333, 0.1667, 0.429], ["N", 0.5, 0.5, 0.429], ["N", 0.6667, 0.8333, 0.429], ["N", 0.5, 0.0, 0.429], ["N", 0.6667, 0.3333, 0.429], ["N", 0.8333, 0.6667, 0.429], ["N", 0.8333, 0.1667, 0.429], ["Ga", 0.0, 0.5, 0.3862], ["Ga", 0.1667, 0.8333, 0.3862], ["Ga", 0.0, 0.0, 0.3862], ["Ga", 0.1667, 0.3333, 0.3862], ["Ga", 0.3333, 0.6667, 0.3862], ["Ga", 0.3333, 0.1667, 0.3862], ["Ga", 0.5, 0.5, 0.3862], ["Ga", 0.6667, 0.8333, 0.3862], ["Ga", 0.5, 0.0, 0.3862], ["Ga", 0.6667, 0.3333, 0.3862], ["Ga", 0.8333, 0.6667, 0.3862], ["Ga", 0.8333, 0.1667, 0.3862], ["N", 0.1667, 0.6667, 0.3722], ["N", 0.3333, 1.0, 0.3722], ["N", 0.1667, 0.1667, 0.3722], ["N", 0.3333, 0.5, 0.3722], ["N", 0.5, 0.8333, 0.3722], ["N", 0.5, 0.3333, 0.3722], ["N", 0.6667, 0.6667, 0.3722], ["N", 0.8333, 1.0, 0.3722], ["N", 0.6667, 0.1667, 0.3722], ["N", 0.8333, 0.5, 0.3722], ["N", 0.0, 0.8333, 0.3722], ["N", 1.0, 0.3333, 0.3722], ["H", 0.3333, 1.0, 0.3499], ["H", 0.1667, 0.1667, 0.3499], ["H", 0.3333, 0.5, 0.3499], ["H", 0.5, 0.8333, 0.3499], ["H", 0.6667, 0.6667, 0.3499], ["H", 0.6667, 0.1667, 0.3499], ["H", 0.8333, 0.5, 0.3499], ["H", 0.0, 0.8333, 0.3499], ["H", 1.0, 0.3333, 0.3499], ["Ga", 0.9991, 0.4938, 0.9971], ["Ga", 0.1634, 0.8372, 0.9971], ["Ga", 0.996, 0.9929, 0.9993], ["Ga", 0.1621, 0.3307, 0.0002], ["Ga", 0.333, 0.6631, 0.0026], ["Ga", 0.338, 0.1633, 0.0024], ["Ga", 0.4913, 0.4902, 0.0013], ["Ga", 0.6703, 0.8339, 0.9996], ["Ga", 0.4993, 0.994, 0.9973], ["Ga", 0.6645, 0.3298, 0.0013], ["Ga", 0.8333, 0.6598, 0.0003], ["Ga", 0.8335, 0.1643, 0.9986], ["N", 0.1635, 0.6674, 0.0116], ["N", 0.3325, 0.9915, 0.014], ["N", 0.1652, 0.1608, 0.0127], ["N", 0.3303, 0.496, 0.0164], ["N", 0.5028, 0.8317, 0.0145], ["N", 0.4999, 0.3308, 0.0163], ["N", 0.664, 0.6612, 0.0123], ["N", 0.8339, 0.9973, 0.0147], ["N", 0.6632, 0.1612, 0.0129], ["N", 0.8343, 0.4954, 0.0144], ["N", 0.9971, 0.8287, 0.0142], ["N", 0.9953, 0.3307, 0.0146], ["Ga", 0.1651, 0.6668, 0.0554], ["Ga", 0.3334, 0.9975, 0.0563], ["Ga", 0.1661, 0.166, 0.056], ["Ga", 0.3329, 0.4993, 0.0576], ["Ga", 0.5011, 0.834, 0.0565], ["Ga", 0.5004, 0.3333, 0.0577], ["Ga", 0.6663, 0.6662, 0.0559], ["Ga", 0.8335, 1.0, 0.0566], ["Ga", 0.6661, 0.1652, 0.0557], ["Ga", 0.8341, 0.4994, 0.0564], ["Ga", 0.0002, 0.8331, 0.0564], ["Ga", 0.999, 0.3334, 0.0563], ["N", 0.0, 0.5, 0.0708], ["N", 0.1667, 0.8333, 0.0708], ["N", 0.0, 0.0, 0.0708], ["N", 0.1667, 0.3333, 0.0708], ["N", 0.3333, 0.6667, 0.0708], ["N", 0.3333, 0.1667, 0.0708], ["N", 0.5, 0.5, 0.0708], ["N", 0.6667, 0.8333, 0.0708], ["N", 0.5, 0.0, 0.0708], ["N", 0.6667, 0.3333, 0.0708], ["N", 0.8333, 0.6667, 0.0708], ["N", 0.8333, 0.1667, 0.0708], ["Ga", 0.0, 0.5, 0.1135], ["Ga", 0.1667, 0.8333, 0.1135], ["Ga", 0.0, 0.0, 0.1135], ["Ga", 0.1667, 0.3333, 0.1135], ["Ga", 0.3333, 0.6667, 0.1135], ["Ga", 0.3333, 0.1667, 0.1135], ["Ga", 0.5, 0.5, 0.1135], ["Ga", 0.6667, 0.8333, 0.1135], ["Ga", 0.5, 0.0, 0.1135], ["Ga", 0.6667, 0.3333, 0.1135], ["Ga", 0.8333, 0.6667, 0.1135], ["Ga", 0.8333, 0.1667, 0.1135], ["N", 0.1667, 0.6667, 0.1275], ["N", 0.3333, 1.0, 0.1275], ["N", 0.1667, 0.1667, 0.1275], ["N", 0.3333, 0.5, 0.1275], ["N", 0.5, 0.8333, 0.1275], ["N", 0.5, 0.3333, 0.1275], ["N", 0.6667, 0.6667, 0.1275], ["N", 0.8333, 1.0, 0.1275], ["N", 0.6667, 0.1667, 0.1275], ["N", 0.8333, 0.5, 0.1275], ["N", 0.0, 0.8333, 0.1275], ["N", 1.0, 0.3333, 0.1275], ["Ga", 0.1667, 0.6667, 0.1703], ["Ga", 0.3333, 1.0, 0.1703], ["Ga", 0.1667, 0.1667, 0.1703], ["Ga", 0.3333, 0.5, 0.1703], ["Ga", 0.5, 0.8333, 0.1703], ["Ga", 0.5, 0.3333, 0.1703], ["Ga", 0.6667, 0.6667, 0.1703], ["Ga", 0.8333, 1.0, 0.1703], ["Ga", 0.6667, 0.1667, 0.1703], ["Ga", 0.8333, 0.5, 0.1703], ["Ga", 0.0, 0.8333, 0.1703], ["Ga", 1.0, 0.3333, 0.1703], ["N", 0.0, 0.5, 0.1843], ["N", 0.1667, 0.8333, 0.1843], ["N", 0.0, 0.0, 0.1843], ["N", 0.1667, 0.3333, 0.1843], ["N", 0.3333, 0.6667, 0.1843], ["N", 0.3333, 0.1667, 0.1843], ["N", 0.5, 0.5, 0.1843], ["N", 0.6667, 0.8333, 0.1843], ["N", 0.5, 0.0, 0.1843], ["N", 0.6667, 0.3333, 0.1843], ["N", 0.8333, 0.6667, 0.1843], ["N", 0.8333, 0.1667, 0.1843], ["Ga", 0.0, 0.5, 0.2271], ["Ga", 0.1667, 0.8333, 0.2271], ["Ga", 0.0, 0.0, 0.2271], ["Ga", 0.1667, 0.3333, 0.2271], ["Ga", 0.3333, 0.6667, 0.2271], ["Ga", 0.3333, 0.1667, 0.2271], ["Ga", 0.5, 0.5, 0.2271], ["Ga", 0.6667, 0.8333, 0.2271], ["Ga", 0.5, 0.0, 0.2271], ["Ga", 0.6667, 0.3333, 0.2271], ["Ga", 0.8333, 0.6667, 0.2271], ["Ga", 0.8333, 0.1667, 0.2271], ["N", 0.1667, 0.6667, 0.2411], ["N", 0.3333, 1.0, 0.2411], ["N", 0.1667, 0.1667, 0.2411], ["N", 0.3333, 0.5, 0.2411], ["N", 0.5, 0.8333, 0.2411], ["N", 0.5, 0.3333, 0.2411], ["N", 0.6667, 0.6667, 0.2411], ["N", 0.8333, 1.0, 0.2411], ["N", 0.6667, 0.1667, 0.2411], ["N", 0.8333, 0.5, 0.2411], ["N", 0.0, 0.8333, 0.2411], ["N", 1.0, 0.3333, 0.2411], ["H", 0.3333, 1.0, 0.2634], ["H", 0.1667, 0.1667, 0.2634], ["H", 0.3333, 0.5, 0.2634], ["H", 0.5, 0.8333, 0.2634], ["H", 0.6667, 0.6667, 0.2634], ["H", 0.6667, 0.1667, 0.2634], ["H", 0.8333, 0.5, 0.2634], ["H", 0.0, 0.8333, 0.2634], ["H", 1.0, 0.3333, 0.2634], ["O", 0.4338, 0.43, 0.9632], ["Sn", 0.343, 0.8977, 0.7398], ["Al", 0.0277, 0.9026, 0.7206], ["Al", 0.288, 0.9773, 0.6754], ["O", 0.3256, 0.21, 0.9188], ["Al", 0.8278, 0.1378, 0.7859], ["Al", 0.1261, 0.426, 0.7772], ["O", 0.5595, 0.9884, 0.7404], ["O", 0.0477, 0.5002, 0.8492], ["Al", 0.8437, 0.425, 0.7717], ["Al", 0.865, 0.0658, 0.6772], ["Al", 0.0581, 0.8922, 0.7787], ["O", 0.8384, 0.5529, 0.7499], ["Al", 0.9814, 0.643, 0.6744], ["O", 0.7945, 0.4125, 0.8084], ["Al", 0.6439, 0.8723, 0.7354], ["Al", 0.8066, 0.7013, 0.8277], ["O", 0.936, 0.7325, 0.7036], ["O", 0.2275, 0.4847, 0.9139], ["O", 0.9349, 0.2964, 0.8984], ["O", 0.2251, 0.7871, 0.849], ["O", 0.6434, 0.3431, 0.6522], ["O", 0.8655, 0.6209, 0.8531], ["O", 0.5114, 0.2679, 0.8069], ["O", 0.9611, 0.2297, 0.7003], ["O", 0.4942, 0.9464, 0.9583], ["Al", 0.2864, 0.9558, 0.8337], ["Sn", 0.527, 0.8667, 0.6757], ["O", 0.9676, 0.5177, 0.703], ["O", 0.9622, 0.0068, 0.7026], ["Al", 0.7336, 0.7967, 0.7823], ["Al", 0.9901, 0.1799, 0.8859], ["O", 0.7065, 0.9915, 0.7001], ["O", 0.3257, 0.8023, 0.7762], ["O", 0.2556, 0.0959, 0.6507], ["O", 0.2324, 0.232, 0.704], ["O", 0.2267, 0.0073, 0.8647], ["Al", 0.4958, 0.9978, 0.9206], ["Al", 0.3353, 0.1636, 0.7207], ["O", 0.3271, 0.9645, 0.9128], ["O", 0.4602, 0.7746, 0.8188], ["O", 0.2, 0.9834, 0.7067], ["O", 0.65, 0.6861, 0.8146], ["O", 0.3767, 0.669, 0.6529], ["O", 0.3728, 0.3054, 0.7487], ["O", 0.8401, 0.1453, 0.9602], ["Al", 0.8187, 0.9637, 0.8394], ["O", 0.3636, 0.6549, 0.9636], ["O", 0.213, 0.6924, 0.7236], ["O", 0.1098, 0.2958, 0.7495], ["O", 0.3137, 0.5399, 0.7554], ["O", 0.5092, 0.5064, 0.6518], ["Al", 0.5607, 0.9536, 0.8272], ["O", 0.7966, 0.7357, 0.9133], ["O", 0.362, 0.6266, 0.8618], ["O", 0.2395, 0.5479, 0.8057], ["O", 0.3911, 0.1545, 0.9646], ["Al", 0.2705, 0.0444, 0.9379], ["Al", 0.273, 0.3715, 0.7318], ["O", 0.6888, 0.1119, 0.81], ["O", 0.815, 0.9703, 0.8005], ["O", 0.4404, 0.1607, 0.6919], ["O", 0.162, 0.3681, 0.9627], ["O", 0.8943, 0.7767, 0.7946], ["O", 0.8196, 0.0598, 0.7488], ["O", 0.9521, 0.9515, 0.9596], ["Al", 0.1607, 0.1725, 0.6691], ["O", 0.4704, 0.0418, 0.8361], ["O", 0.57, 0.7782, 0.7689], ["O", 0.9989, 0.2769, 0.8001], ["O", 0.9976, 0.0762, 0.65], ["Sn", 0.0479, 0.4862, 0.9186], ["Al", 0.0314, 0.6216, 0.7371], ["Al", 0.8417, 0.0079, 0.9432], ["Al", 0.5089, 0.7892, 0.9446], ["O", 0.3657, 0.0819, 0.7518], ["O", 0.0862, 0.8025, 0.75], ["Al", 0.8887, 0.7568, 0.8805], ["Sn", 0.3371, 0.1916, 0.7861], ["Al", 0.1998, 0.8423, 0.8869], ["O", 0.8311, 0.1906, 0.6539], ["O", 0.9685, 0.4942, 0.9576], ["O", 0.4776, 0.8365, 0.9091], ["O", 0.6522, 0.3565, 0.9623], ["Al", 0.7765, 0.4925, 0.9399], ["O", 0.6241, 0.1584, 0.9108], ["O", 0.1902, 0.6815, 0.9022], ["O", 0.7634, 0.7778, 0.7427], ["O", 0.928, 0.1344, 0.8492], ["O", 0.6432, 0.52, 0.704], ["O", 0.2267, 0.2436, 0.8116], ["O", 0.7293, 0.2499, 0.6999], ["Al", 0.3464, 0.6568, 0.8984], ["O", 0.6789, 0.8512, 0.9582], ["O", 0.6128, 0.459, 0.9197], ["Al", 0.3913, 0.6915, 0.7844], ["Al", 0.2221, 0.6218, 0.8395], ["O", 0.0282, 0.5049, 0.7654], ["Al", 0.3209, 0.4871, 0.9462], ["O", 0.736, 0.3089, 0.8571], ["Al", 0.6552, 0.501, 0.6679], ["O", 0.6497, 0.9005, 0.8526], ["O", 0.143, 0.8061, 0.6567], ["Al", 0.0894, 0.2458, 0.8298], ["O", 0.9794, 0.4895, 0.6531], ["Al", 0.9098, 0.3485, 0.6838], ["Al", 0.7761, 0.6359, 0.7262], ["O", 0.9078, 0.0363, 0.9081], ["Al", 0.5925, 0.1943, 0.6748], ["O", 0.0396, 0.8168, 0.903], ["Al", 0.7206, 0.1384, 0.7297], ["O", 0.3015, 0.4873, 0.7013], ["O", 0.479, 0.6236, 0.922], ["O", 0.8533, 0.4658, 0.9082], ["O", 0.1593, 0.2608, 0.8684], ["O", 0.6166, 0.6349, 0.8688], ["Al", 0.9589, 0.813, 0.939], ["O", 0.8558, 0.6557, 0.96], ["O", 0.8242, 0.6253, 0.6529], ["Al", 0.4846, 0.3213, 0.9431], ["O", 0.5007, 0.7468, 0.7114], ["Sn", 0.331, 0.227, 0.8719], ["Al", 0.3277, 0.6294, 0.7223], ["Al", 0.6175, 0.6102, 0.9057], ["Al", 0.9938, 0.1299, 0.7325], ["Al", 0.3559, 0.5036, 0.6655], ["O", 0.3788, 0.8998, 0.6935], ["O", 0.1427, 0.891, 0.9581], ["O", 0.2209, 0.3421, 0.6505], ["Al", 0.5425, 0.7074, 0.845], ["O", 0.2081, 0.9824, 0.802], ["O", 0.8825, 0.855, 0.8511], ["O", 0.6855, 0.8765, 0.6519], ["O", 0.7825, 0.2525, 0.7608], ["Al", 0.6344, 0.2335, 0.8229], ["Al", 0.7671, 0.2867, 0.8938], ["O", 0.5217, 0.0348, 0.6515], ["O", 0.0541, 0.0158, 0.7535], ["Al", 0.8813, 0.4703, 0.8427]]}, "structure_after_r2scan": {"lattice_angstrom": [[9.567, 5.524, 0.0], [-9.567, 5.524, 0.0], [0.0, 0.0, 45.747]], "sites_fractional": [["Ga", 0.9986, 0.4976, 0.6137], ["Ga", 0.1637, 0.8312, 0.6162], ["Ga", 0.0003, 0.0103, 0.6135], ["Ga", 0.1716, 0.3355, 0.6116], ["Ga", 0.3384, 0.6732, 0.6133], ["Ga", 0.3274, 0.161, 0.613], ["Ga", 0.5028, 0.5026, 0.611], ["Ga", 0.6712, 0.8409, 0.6132], ["Ga", 0.5069, 0.0103, 0.6118], ["Ga", 0.6681, 0.3385, 0.6122], ["Ga", 0.8362, 0.6677, 0.6135], ["Ga", 0.8373, 0.1728, 0.6147], ["N", 0.1676, 0.6677, 0.6006], ["N", 0.3319, 0.9964, 0.5999], ["N", 0.1687, 0.1692, 0.5978], ["N", 0.3374, 0.5064, 0.5987], ["N", 0.5029, 0.84, 0.5994], ["N", 0.496, 0.3309, 0.5993], ["N", 0.6709, 0.6719, 0.5996], ["N", 0.8346, 0.0063, 0.5986], ["N", 0.6724, 0.175, 0.5987], ["N", 0.8348, 0.5022, 0.5983], ["N", 0.0012, 0.8393, 0.6012], ["N", 0.0051, 0.3359, 0.5994], ["Ga", 0.1667, 0.667, 0.5574], ["Ga", 0.3325, 0.9988, 0.557], ["Ga", 0.1668, 0.1667, 0.556], ["Ga", 0.3335, 0.5009, 0.5562], ["Ga", 0.5005, 0.8341, 0.5567], ["Ga", 0.4991, 0.3322, 0.5565], ["Ga", 0.6682, 0.6682, 0.5567], ["Ga", 0.8338, 0.0013, 0.5566], ["Ga", 0.6683, 0.168, 0.5564], ["Ga", 0.8337, 0.5002, 0.5563], ["Ga", 0.0005, 0.8345, 0.5576], ["Ga", 0.0002, 0.3334, 0.5568], ["N", 0.0, 0.5, 0.5426], ["N", 0.1667, 0.8333, 0.5426], ["N", 0.0, 0.0, 0.5426], ["N", 0.1667, 0.3333, 0.5426], ["N", 0.3333, 0.6667, 0.5426], ["N", 0.3333, 0.1667, 0.5426], ["N", 0.5, 0.5, 0.5426], ["N", 0.6667, 0.8333, 0.5426], ["N", 0.5, 0.0, 0.5426], ["N", 0.6667, 0.3333, 0.5426], ["N", 0.8333, 0.6667, 0.5426], ["N", 0.8333, 0.1667, 0.5426], ["Ga", 0.0, 0.5, 0.4998], ["Ga", 0.1667, 0.8333, 0.4998], ["Ga", 0.0, 0.0, 0.4998], ["Ga", 0.1667, 0.3333, 0.4998], ["Ga", 0.3333, 0.6667, 0.4998], ["Ga", 0.3333, 0.1667, 0.4998], ["Ga", 0.5, 0.5, 0.4998], ["Ga", 0.6667, 0.8333, 0.4998], ["Ga", 0.5, 0.0, 0.4998], ["Ga", 0.6667, 0.3333, 0.4998], ["Ga", 0.8333, 0.6667, 0.4998], ["Ga", 0.8333, 0.1667, 0.4998], ["N", 0.1667, 0.6667, 0.4858], ["N", 0.3333, 1.0, 0.4858], ["N", 0.1667, 0.1667, 0.4858], ["N", 0.3333, 0.5, 0.4858], ["N", 0.5, 0.8333, 0.4858], ["N", 0.5, 0.3333, 0.4858], ["N", 0.6667, 0.6667, 0.4858], ["N", 0.8333, 1.0, 0.4858], ["N", 0.6667, 0.1667, 0.4858], ["N", 0.8333, 0.5, 0.4858], ["N", 0.0, 0.8333, 0.4858], ["N", 1.0, 0.3333, 0.4858], ["Ga", 0.1667, 0.6667, 0.443], ["Ga", 0.3333, 1.0, 0.443], ["Ga", 0.1667, 0.1667, 0.443], ["Ga", 0.3333, 0.5, 0.443], ["Ga", 0.5, 0.8333, 0.443], ["Ga", 0.5, 0.3333, 0.443], ["Ga", 0.6667, 0.6667, 0.443], ["Ga", 0.8333, 1.0, 0.443], ["Ga", 0.6667, 0.1667, 0.443], ["Ga", 0.8333, 0.5, 0.443], ["Ga", 0.0, 0.8333, 0.443], ["Ga", 1.0, 0.3333, 0.443], ["N", 0.0, 0.5, 0.429], ["N", 0.1667, 0.8333, 0.429], ["N", 0.0, 0.0, 0.429], ["N", 0.1667, 0.3333, 0.429], ["N", 0.3333, 0.6667, 0.429], ["N", 0.3333, 0.1667, 0.429], ["N", 0.5, 0.5, 0.429], ["N", 0.6667, 0.8333, 0.429], ["N", 0.5, 0.0, 0.429], ["N", 0.6667, 0.3333, 0.429], ["N", 0.8333, 0.6667, 0.429], ["N", 0.8333, 0.1667, 0.429], ["Ga", 0.0, 0.5, 0.3862], ["Ga", 0.1667, 0.8333, 0.3862], ["Ga", 0.0, 0.0, 0.3862], ["Ga", 0.1667, 0.3333, 0.3862], ["Ga", 0.3333, 0.6667, 0.3862], ["Ga", 0.3333, 0.1667, 0.3862], ["Ga", 0.5, 0.5, 0.3862], ["Ga", 0.6667, 0.8333, 0.3862], ["Ga", 0.5, 0.0, 0.3862], ["Ga", 0.6667, 0.3333, 0.3862], ["Ga", 0.8333, 0.6667, 0.3862], ["Ga", 0.8333, 0.1667, 0.3862], ["N", 0.1667, 0.6667, 0.3722], ["N", 0.3333, 1.0, 0.3722], ["N", 0.1667, 0.1667, 0.3722], ["N", 0.3333, 0.5, 0.3722], ["N", 0.5, 0.8333, 0.3722], ["N", 0.5, 0.3333, 0.3722], ["N", 0.6667, 0.6667, 0.3722], ["N", 0.8333, 1.0, 0.3722], ["N", 0.6667, 0.1667, 0.3722], ["N", 0.8333, 0.5, 0.3722], ["N", 0.0, 0.8333, 0.3722], ["N", 1.0, 0.3333, 0.3722], ["H", 0.3333, 1.0, 0.3499], ["H", 0.1667, 0.1667, 0.3499], ["H", 0.3333, 0.5, 0.3499], ["H", 0.5, 0.8333, 0.3499], ["H", 0.6667, 0.6667, 0.3499], ["H", 0.6667, 0.1667, 0.3499], ["H", 0.8333, 0.5, 0.3499], ["H", 0.0, 0.8333, 0.3499], ["H", 1.0, 0.3333, 0.3499], ["Ga", 0.9987, 0.4957, 0.9989], ["Ga", 0.1653, 0.8405, 0.9966], ["Ga", 0.9969, 0.9947, 0.9999], ["Ga", 0.162, 0.3321, 0.0003], ["Ga", 0.3332, 0.6642, 0.0027], ["Ga", 0.3374, 0.165, 0.0003], ["Ga", 0.4927, 0.4918, 0.0022], ["Ga", 0.6706, 0.834, 0.0006], ["Ga", 0.5018, 0.9947, 0.9976], ["Ga", 0.667, 0.3307, 0.0028], ["Ga", 0.8358, 0.663, 0.0013], ["Ga", 0.8345, 0.1648, 0.9989], ["N", 0.1647, 0.6699, 0.0114], ["N", 0.3352, 0.9964, 0.0126], ["N", 0.167, 0.163, 0.0122], ["N", 0.3308, 0.4971, 0.0162], ["N", 0.5029, 0.8324, 0.0145], ["N", 0.499, 0.3294, 0.0156], ["N", 0.6653, 0.6621, 0.0127], ["N", 0.8346, 0.9979, 0.0149], ["N", 0.6647, 0.1615, 0.0132], ["N", 0.8349, 0.4976, 0.015], ["N", 0.0005, 0.8316, 0.0143], ["N", 0.9963, 0.3319, 0.0147], ["Ga", 0.1654, 0.6675, 0.0556], ["Ga", 0.3337, 0.9987, 0.0559], ["Ga", 0.1667, 0.1664, 0.0559], ["Ga", 0.3327, 0.4993, 0.0577], ["Ga", 0.501, 0.8342, 0.0568], ["Ga", 0.4996, 0.3326, 0.0576], ["Ga", 0.6666, 0.6664, 0.0564], ["Ga", 0.8338, 0.0003, 0.0569], ["Ga", 0.6664, 0.165, 0.0562], ["Ga", 0.8342, 0.4998, 0.0571], ["Ga", 0.0008, 0.8336, 0.0567], ["Ga", 0.9991, 0.3332, 0.0566], ["N", 0.0, 0.5, 0.0708], ["N", 0.1667, 0.8333, 0.0708], ["N", 0.0, 0.0, 0.0708], ["N", 0.1667, 0.3333, 0.0708], ["N", 0.3333, 0.6667, 0.0708], ["N", 0.3333, 0.1667, 0.0708], ["N", 0.5, 0.5, 0.0708], ["N", 0.6667, 0.8333, 0.0708], ["N", 0.5, 0.0, 0.0708], ["N", 0.6667, 0.3333, 0.0708], ["N", 0.8333, 0.6667, 0.0708], ["N", 0.8333, 0.1667, 0.0708], ["Ga", 0.0, 0.5, 0.1135], ["Ga", 0.1667, 0.8333, 0.1135], ["Ga", 0.0, 0.0, 0.1135], ["Ga", 0.1667, 0.3333, 0.1135], ["Ga", 0.3333, 0.6667, 0.1135], ["Ga", 0.3333, 0.1667, 0.1135], ["Ga", 0.5, 0.5, 0.1135], ["Ga", 0.6667, 0.8333, 0.1135], ["Ga", 0.5, 0.0, 0.1135], ["Ga", 0.6667, 0.3333, 0.1135], ["Ga", 0.8333, 0.6667, 0.1135], ["Ga", 0.8333, 0.1667, 0.1135], ["N", 0.1667, 0.6667, 0.1275], ["N", 0.3333, 1.0, 0.1275], ["N", 0.1667, 0.1667, 0.1275], ["N", 0.3333, 0.5, 0.1275], ["N", 0.5, 0.8333, 0.1275], ["N", 0.5, 0.3333, 0.1275], ["N", 0.6667, 0.6667, 0.1275], ["N", 0.8333, 1.0, 0.1275], ["N", 0.6667, 0.1667, 0.1275], ["N", 0.8333, 0.5, 0.1275], ["N", 0.0, 0.8333, 0.1275], ["N", 1.0, 0.3333, 0.1275], ["Ga", 0.1667, 0.6667, 0.1703], ["Ga", 0.3333, 1.0, 0.1703], ["Ga", 0.1667, 0.1667, 0.1703], ["Ga", 0.3333, 0.5, 0.1703], ["Ga", 0.5, 0.8333, 0.1703], ["Ga", 0.5, 0.3333, 0.1703], ["Ga", 0.6667, 0.6667, 0.1703], ["Ga", 0.8333, 1.0, 0.1703], ["Ga", 0.6667, 0.1667, 0.1703], ["Ga", 0.8333, 0.5, 0.1703], ["Ga", 0.0, 0.8333, 0.1703], ["Ga", 1.0, 0.3333, 0.1703], ["N", 0.0, 0.5, 0.1843], ["N", 0.1667, 0.8333, 0.1843], ["N", 0.0, 0.0, 0.1843], ["N", 0.1667, 0.3333, 0.1843], ["N", 0.3333, 0.6667, 0.1843], ["N", 0.3333, 0.1667, 0.1843], ["N", 0.5, 0.5, 0.1843], ["N", 0.6667, 0.8333, 0.1843], ["N", 0.5, 0.0, 0.1843], ["N", 0.6667, 0.3333, 0.1843], ["N", 0.8333, 0.6667, 0.1843], ["N", 0.8333, 0.1667, 0.1843], ["Ga", 0.0, 0.5, 0.2271], ["Ga", 0.1667, 0.8333, 0.2271], ["Ga", 0.0, 0.0, 0.2271], ["Ga", 0.1667, 0.3333, 0.2271], ["Ga", 0.3333, 0.6667, 0.2271], ["Ga", 0.3333, 0.1667, 0.2271], ["Ga", 0.5, 0.5, 0.2271], ["Ga", 0.6667, 0.8333, 0.2271], ["Ga", 0.5, 0.0, 0.2271], ["Ga", 0.6667, 0.3333, 0.2271], ["Ga", 0.8333, 0.6667, 0.2271], ["Ga", 0.8333, 0.1667, 0.2271], ["N", 0.1667, 0.6667, 0.2411], ["N", 0.3333, 1.0, 0.2411], ["N", 0.1667, 0.1667, 0.2411], ["N", 0.3333, 0.5, 0.2411], ["N", 0.5, 0.8333, 0.2411], ["N", 0.5, 0.3333, 0.2411], ["N", 0.6667, 0.6667, 0.2411], ["N", 0.8333, 1.0, 0.2411], ["N", 0.6667, 0.1667, 0.2411], ["N", 0.8333, 0.5, 0.2411], ["N", 0.0, 0.8333, 0.2411], ["N", 1.0, 0.3333, 0.2411], ["H", 0.3333, 1.0, 0.2634], ["H", 0.1667, 0.1667, 0.2634], ["H", 0.3333, 0.5, 0.2634], ["H", 0.5, 0.8333, 0.2634], ["H", 0.6667, 0.6667, 0.2634], ["H", 0.6667, 0.1667, 0.2634], ["H", 0.8333, 0.5, 0.2634], ["H", 0.0, 0.8333, 0.2634], ["H", 1.0, 0.3333, 0.2634], ["O", 0.4421, 0.4367, 0.963], ["Sn", 0.3486, 0.8995, 0.7418], ["Al", 0.0305, 0.9074, 0.72], ["Al", 0.2946, 0.9813, 0.6761], ["O", 0.3045, 0.1934, 0.9088], ["Al", 0.8309, 0.139, 0.7858], ["Al", 0.1293, 0.4272, 0.7765], ["O", 0.564, 0.9921, 0.7415], ["O", 0.0563, 0.4687, 0.8466], ["Al", 0.8508, 0.4281, 0.7714], ["Al", 0.8697, 0.0701, 0.6773], ["Al", 0.0639, 0.8978, 0.7777], ["O", 0.8437, 0.557, 0.7505], ["Al", 0.9861, 0.6463, 0.6745], ["O", 0.8062, 0.4132, 0.8087], ["Al", 0.6505, 0.8777, 0.7362], ["Al", 0.8223, 0.7101, 0.8275], ["O", 0.9406, 0.735, 0.7046], ["O", 0.2314, 0.4844, 0.9143], ["O", 0.9273, 0.2973, 0.9014], ["O", 0.22, 0.7697, 0.8482], ["O", 0.6446, 0.3479, 0.6527], ["O", 0.8847, 0.6279, 0.8522], ["O", 0.5177, 0.2708, 0.8114], ["O", 0.9641, 0.2336, 0.7013], ["O", 0.4949, 0.9498, 0.9579], ["Al", 0.2855, 0.9359, 0.8309], ["Sn", 0.531, 0.8729, 0.6763], ["O", 0.9769, 0.5233, 0.7035], ["O", 0.9602, 0.0069, 0.7031], ["Al", 0.7417, 0.8015, 0.7829], ["Al", 0.9706, 0.1761, 0.8886], ["O", 0.7102, 0.9985, 0.7006], ["O", 0.3348, 0.8086, 0.7794], ["O", 0.2674, 0.104, 0.6516], ["O", 0.2369, 0.2347, 0.7052], ["O", 0.2138, 0.9858, 0.8608], ["Al", 0.4959, 0.9992, 0.9202], ["Al", 0.3346, 0.1615, 0.7225], ["O", 0.3266, 0.9605, 0.9104], ["O", 0.4534, 0.7616, 0.8209], ["O", 0.2029, 0.9875, 0.7069], ["O", 0.6607, 0.6883, 0.8152], ["O", 0.38, 0.6731, 0.6536], ["O", 0.3688, 0.3036, 0.7524], ["O", 0.842, 0.1458, 0.9604], ["Al", 0.8282, 0.9735, 0.8398], ["O", 0.3648, 0.6567, 0.9635], ["O", 0.2227, 0.6956, 0.7258], ["O", 0.1141, 0.2983, 0.75], ["O", 0.3208, 0.5446, 0.7556], ["O", 0.5143, 0.5123, 0.6522], ["Al", 0.5621, 0.9472, 0.8265], ["O", 0.802, 0.7422, 0.915], ["O", 0.3727, 0.6176, 0.8632], ["O", 0.2455, 0.536, 0.8058], ["O", 0.3796, 0.1658, 0.9597], ["Al", 0.2657, 0.0443, 0.9336], ["Al", 0.2778, 0.374, 0.7326], ["O", 0.6904, 0.1105, 0.8102], ["O", 0.8239, 0.9759, 0.8012], ["O", 0.446, 0.1655, 0.6945], ["O", 0.1651, 0.3706, 0.9624], ["O", 0.9033, 0.7836, 0.7943], ["O", 0.8228, 0.0613, 0.7493], ["O", 0.9551, 0.9539, 0.96], ["Al", 0.1709, 0.1789, 0.6693], ["O", 0.4656, 0.0262, 0.8362], ["O", 0.5771, 0.7861, 0.7705], ["O", 0.0009, 0.2804, 0.8001], ["O", 0.0055, 0.0791, 0.651], ["Sn", 0.0528, 0.4833, 0.9214], ["Al", 0.0384, 0.6272, 0.7373], ["Al", 0.8392, 0.0041, 0.9444], ["Al", 0.5104, 0.793, 0.945], ["O", 0.3689, 0.0839, 0.7538], ["O", 0.0969, 0.8073, 0.7504], ["Al", 0.8843, 0.7558, 0.8812], ["Sn", 0.3467, 0.1938, 0.7893], ["Al", 0.1953, 0.8299, 0.8866], ["O", 0.8392, 0.1953, 0.6543], ["O", 0.963, 0.4898, 0.9587], ["O", 0.4794, 0.8374, 0.9091], ["O", 0.6603, 0.3581, 0.9634], ["Al", 0.7937, 0.4955, 0.9424], ["O", 0.6181, 0.1655, 0.911], ["O", 0.1889, 0.6741, 0.9017], ["O", 0.7663, 0.7806, 0.7434], ["O", 0.9124, 0.1466, 0.8515], ["O", 0.6482, 0.5248, 0.7047], ["O", 0.2482, 0.2391, 0.8237], ["O", 0.7341, 0.2555, 0.7001], ["Al", 0.3512, 0.6552, 0.8992], ["O", 0.6785, 0.851, 0.959], ["O", 0.623, 0.462, 0.9203], ["Al", 0.3982, 0.6908, 0.7846], ["Al", 0.2483, 0.6249, 0.8386], ["O", 0.0349, 0.51, 0.7659], ["Al", 0.3264, 0.4897, 0.9467], ["O", 0.7463, 0.3148, 0.8577], ["Al", 0.6598, 0.5071, 0.6684], ["O", 0.6547, 0.8975, 0.8515], ["O", 0.1475, 0.81, 0.6572], ["Al", 0.0606, 0.3047, 0.8368], ["O", 0.9806, 0.492, 0.6533], ["Al", 0.9146, 0.3525, 0.6838], ["Al", 0.7806, 0.6396, 0.7269], ["O", 0.8976, 0.0284, 0.9086], ["Al", 0.5945, 0.2016, 0.6758], ["O", 0.0413, 0.8188, 0.9026], ["Al", 0.725, 0.142, 0.7295], ["O", 0.3106, 0.4904, 0.7019], ["O", 0.4833, 0.6254, 0.922], ["O", 0.8624, 0.4762, 0.9087], ["O", 0.1408, 0.2744, 0.8715], ["O", 0.6396, 0.6422, 0.8701], ["Al", 0.9629, 0.8159, 0.9397], ["O", 0.8633, 0.6595, 0.961], ["O", 0.8288, 0.6303, 0.6534], ["Al", 0.5044, 0.3345, 0.945], ["O", 0.5092, 0.7525, 0.7121], ["Sn", 0.2539, 0.181, 0.8661], ["Al", 0.3369, 0.6336, 0.7223], ["Al", 0.6256, 0.6136, 0.9075], ["Al", 0.9968, 0.1334, 0.7323], ["Al", 0.3611, 0.5085, 0.6656], ["O", 0.3815, 0.9015, 0.6948], ["O", 0.1468, 0.8944, 0.9566], ["O", 0.2255, 0.3467, 0.651], ["Al", 0.555, 0.7051, 0.846], ["O", 0.2111, 0.985, 0.8018], ["O", 0.8923, 0.8632, 0.8516], ["O", 0.6886, 0.8839, 0.6523], ["O", 0.7865, 0.2552, 0.7609], ["Al", 0.6482, 0.2386, 0.8234], ["Al", 0.7647, 0.2961, 0.8953], ["O", 0.5213, 0.0409, 0.6525], ["O", 0.0588, 0.0203, 0.7531], ["Al", 0.8928, 0.4721, 0.8427]]}, "definitions": "The barrier for holes is the channel's valence edge less the insulator's, and that for electrons is the insulator's conduction edge less the channel's. By our own rule, the glass's valence edge passes over one filled level for every 20 anions, which in oxides usually puts it 0.2 to 0.7 eV under the highest, and with nitrogen can put it further. Its conduction edge passes over up to as many empty levels that are spread over fewer than ten atoms.", "run_times": ["r²SCAN and HSE06 on the channel's crystal (4 atoms): 11 s on 16 vCPUs (Intel Xeon).", "melt, quench and vibrations of the glass with PET-MAD, 6 runs (125 atoms): 1,728 to 5,541 s each on 4 vCPUs (AMD EPYC, Intel Xeon).", "r²SCAN relaxation of the glass in the DFT code, 6 runs (125 atoms): 141 to 239 s each on 16 vCPUs (AMD EPYC).", "levels of the glass in the DFT code, once with HSE06 and twice with dielectric-dependent PBE0, 6 runs (125 atoms): 172 to 336 s each on 16 vCPUs (AMD EPYC, Intel Xeon).", "melt and quench of the insulator on the channel with PET-MAD, 10 runs (307 atoms): 1,553 to 4,521 s each on 16 vCPUs (AMD EPYC).", "r²SCAN relaxation of the stack in the DFT code, 10 runs (397 atoms): 429 to 1,533 s each on 16 vCPUs (AMD EPYC, Intel Xeon)."]}